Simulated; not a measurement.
{"formula": "ZrV4Ru5", "space_group": "P4/mmm", "property": "plasma frequency and Fermi velocity", "method": {"name": "r²SCAN", "program": "The DFT code and BoltzTraP2 26.3.1", "known_error": "In our tests on 28 metals, its plasma frequencies missed the measured ones by 13% in the median and were mostly too high, most of all in the magnets Fe and FeSn, at 1.7 and 2.6 times the measured."}, "notes": ["BoltzTraP2 interpolated the bands from 8804 irreducible k-points. The sums over the Fermi surface are at 300 K, without spin–orbit coupling. The plasma frequency is Drude's, unscreened. All electrons are taken to have one mean free path λ, which isn't calculated. Correlations that make electrons heavier are left out.", "These are the figures of the magnetic order that is given, and can change much with that order.", "The remaining notes are on the crystal's structure and ground state.", "r²SCAN can give a metal moments that are too large, or that the real one lacks, and can choose the wrong order."], "caution": "The crystal's structure or ground state is in some doubt; see the notes after the results.", "values": {"plasma_frequency_eV": 3.74, "rms_fermi_velocity_1e5_m_per_s": 2.97, "resistivity_times_mean_free_path_1e-16_ohm_m2": 12.0, "lowest_plasma_frequency_eV": 2.07, "highest_plasma_frequency_eV": 4.33, "resistivity_times_mean_free_path_along_best_axis_1e-16_ohm_m2": 9.1, "resistivity_times_mean_free_path_along_worst_axis_1e-16_ohm_m2": 33.1}, "structure": {"cell": {"a": 2.978, "c": 16.047}, "sites": [["Zr", "1a", 0, 0, 0], ["V", "2g", 0, 0, 0.2131], ["V", "2g", 0, 0, 0.405], ["Ru", "1d", 0.5, 0.5, 0.5], ["Ru", "2h", 0.5, 0.5, 0.1311], ["Ru", "2h", 0.5, 0.5, 0.3139]], "relaxed_in": "r²SCAN", "starting_structure": "a calculated one from the Alexandria database"}, "ground_state": {"method": "r²SCAN", "program": "dft", "energy_above_hull_meV_per_atom": 45, "magnetic_order": "antiferromagnetic", "kind_of_order_is_decided_in_this_method": false}, "notes_on_the_results": {"notes": ["The plasma frequency is 4.33 eV in the ab plane and 2.07 along c, with a root mean square of 3.74. On their own k-mesh, these sums have 0.86 states per eV and atom at the Fermi level.", "The resistivity times λ is 9.10 × 10⁻¹⁶ Ω m² in the ab plane and 33.1 along c, with a harmonic mean of 12.0.", "The remaining notes are on the crystal's structure and ground state.", "The magnetic order is undecided, since the lowest states are too close to rank with confidence."]}, "run_times": {"this_property": ["r²SCAN single point with band energies, 66 runs (20 atoms, 288 k-points, spin-polarised): from 38 s (bands at 42 k-points) to 2.1 min (bands at 160 k-points) on 16 vCPUs (AMD EPYC), summing to 89 min.", "BoltzTraP2, band interpolation and Boltzmann transport, 5 runs (20 atoms): from 7 s (48 bands, 42 irreducible k-points) to 27 s (52 bands, 1,265 irreducible k-points) on 4 vCPUs (AMD EPYC), summing to 68 s.", "BoltzTraP2, band interpolation and Boltzmann transport, 2 runs (20 atoms, 52 bands): 1.8 min (3,472 irreducible k-points) and 9.1 min (8,804 irreducible k-points) on 32 vCPUs (AMD EPYC).", "Together these used 29 vCPU-hours."]}}